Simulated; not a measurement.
{"formula": "La3Co2In3", "space_group": "C2/m", "property": "electric field gradients and quadrupole couplings", "method": {"name": "r²SCAN", "program": "dft", "known_error": "In our tests on 74 crystals, 83 quadrupole couplings of various elements lay typically 10% from the measured ones, and within 25% four times in five, though small ones can be far off."}, "notes": ["The gradients are for atoms at rest. Vzz is the tensor's principal value of largest size. A coupling is the size of eQVzz/h, for the isotope's tabulated quadrupole moment Q (Stone, IAEA, INDC(NDS)-0833, 2021). A site's number counts its element's sites in the structure's order.", "Spin–orbit coupling is left out, which can move the gradients at and beside In. In our tests it moved some heavy elements' by next to nothing, and Bi's in Bi₂Se₃ by over half.", "The remaining notes are on the crystal's structure and ground state.", "r²SCAN puts the magnetic metals Cr, Fe and Co too low in energy beside many of their compounds, so one that has been made can seem unstable, most of all where that element is among its competing phases."], "caution": "Some of these results are doubtful; see the notes after them.", "values": {"sites": {"La1": {"Vzz_1e21_V_per_m2": 5.66, "asymmetry": 0.01, "isotope": "139La", "quadrupole_coupling_size_MHz": 28.2, "highest_NQR_line_MHz": 6.04}, "La2": {"Vzz_1e21_V_per_m2": 12.0, "asymmetry": 0.69, "isotope": "139La", "quadrupole_coupling_size_MHz": 59.8, "highest_NQR_line_MHz": 12.2}, "Co": {"Vzz_1e21_V_per_m2": 9.85, "asymmetry": 0.14, "isotope": "59Co", "quadrupole_coupling_size_MHz": 100, "highest_NQR_line_MHz": 21.4}, "In1": {"Vzz_1e21_V_per_m2": -11.7, "asymmetry": 0.65, "Vzz_axis": "along b", "isotope": "115In", "quadrupole_coupling_size_MHz": 219, "highest_NQR_line_MHz": 35.2}, "In2": {"Vzz_1e21_V_per_m2": 17.2, "asymmetry": 0.9, "Vzz_axis": "at 83° to its shortest bond (to Co)", "isotope": "115In", "quadrupole_coupling_size_MHz": 322, "highest_NQR_line_MHz": 49.9}}}, "structure": {"cell": {"a": 16.64, "b": 4.766, "c": 4.961, "beta": 97.6}, "sites": [["La", "2a", 0, 0, 0], ["La", "4i", 0.1693, 0, 0.5674], ["Co", "4i", 0.2082, 0, 0.086], ["In", "2d", 0, 0.5, 0.5], ["In", "4i", 0.3586, 0, 0.9566]], "relaxed_in": "r²SCAN", "starting_structure": "a calculated one from the Open Quantum Materials Database"}, "ground_state": {"method": "r²SCAN", "program": "dft", "energy_above_hull_meV_per_atom": 91, "magnetic_order": "none"}, "notes_on_the_results": {"notes": ["By Löwdin's projections, In1's p orbital along the axis of Vzz holds 0.87 electrons, and the two across it 0.68 each on average; In2's p orbital along the axis of Vzz holds 0.65 electrons, and the two across it 0.82 each on average. These counts move charge from anions to cations, so they compare only between sites with like neighbours, and to about 0.03 electron. In our tests an imbalance of under 0.2 electron followed the gradient poorly.", "At La1, La2 and Co, a coarser mesh of k-points may change the gradient by up to a quarter, or by 0.04 × 10²¹ V/m² where it is small.", "Where the asymmetry is near 1, Vzz's sign and axis say little."]}, "run_times": {"this_property": ["r²SCAN single point with electric field gradients, 2 runs (8 atoms): 22 s (1,080 k-points) and 43 s (2,080 k-points) on 16 vCPUs (AMD EPYC).", "r²SCAN single point (8 atoms, 450 k-points): 20 s on 16 vCPUs (AMD EPYC).", "Together these used 23 vCPU-minutes."]}}